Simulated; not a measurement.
{"formula": "La2C2Cl", "space_group": "C2/c", "property": "electric field gradients and quadrupole couplings", "method": {"name": "r²SCAN", "program": "dft", "known_error": "In our tests on 74 crystals, 83 quadrupole couplings of various elements lay typically 10% from the measured ones, and within 25% four times in five, though small ones can be far off."}, "notes": ["The gradients are for atoms at rest. Vzz is the tensor's principal value of largest size. A coupling is the size of eQVzz/h, for the isotope's tabulated quadrupole moment Q (Stone, IAEA, INDC(NDS)-0833, 2021)."], "caution": "Some of these results are doubtful; see the notes after them.", "values": {"sites": {"La": {"Vzz_1e21_V_per_m2": 5.91, "asymmetry": 0.94, "isotope": "139La", "quadrupole_coupling_size_MHz": 29.4, "highest_NQR_line_MHz": 5.7}, "C": {"Vzz_1e21_V_per_m2": -3.65, "asymmetry": 0.82}, "Cl": {"Vzz_1e21_V_per_m2": -1.21, "asymmetry": 0.3, "Vzz_axis": "at 52° to its shortest bond (to La)", "isotope": "35Cl", "quadrupole_coupling_size_MHz": 2.38, "highest_NQR_line_MHz": 1.21}}}, "structure": {"cell": {"a": 14.952, "b": 4.243, "c": 6.78, "beta": 101.35}, "sites": [["La", "8f", 0.1484, 0.2017, 0.1529], ["C", "8f", 0.2225, 0.3623, 0.5273], ["Cl", "4e", 0, 0.7118, 0.25]], "relaxed_in": "r²SCAN", "starting_structure": "a calculated one from the Materials Project"}, "ground_state": {"method": "r²SCAN", "program": "dft", "energy_above_hull_meV_per_atom": 0, "magnetic_order": "none"}, "notes_on_the_results": {"notes": ["By Löwdin's projections, Cl's p orbital along the axis of Vzz holds 1.84 electrons, and the two across it 1.81 each on average. These counts move charge from anions to cations, so they compare only between sites with like neighbours, and to about 0.03 electron. In our tests an imbalance of under 0.2 electron followed the gradient poorly.", "At La and C, a coarser mesh of k-points may change the gradient by up to a quarter, or by 0.04 × 10²¹ V/m² where it is small.", "Where the asymmetry is near 1, Vzz's sign and axis say little."]}, "run_times": {"this_property": ["r²SCAN single point with electric field gradients, 2 runs (10 atoms): 16 s (1,024 k-points) and 20 s (1,920 k-points) on 16 vCPUs (AMD EPYC).", "r²SCAN single point (10 atoms, 432 k-points): 13 s on 16 vCPUs (AMD EPYC).", "Together these used 13 vCPU-minutes."]}}